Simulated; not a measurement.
{"formula": "HfZrMnRh", "space_group": "P4mm", "property": "relaxed structure and formation energy", "method": {"name": "r²SCAN", "program": "dft", "known_error": "On alloys and other crystals with few anions or none in our tests, it missed measured formation enthalpies by 0.05 eV per atom and volumes by 1.5% on average. Its competing phases and elements may have used any of our builds. Put on one zero, their energies agreed within 0.13 meV per atom in nine of ten, but about one magnetic run in fifty ended in another state."}, "notes": ["A learned potential took the relaxation's first steps, and DFT finished it. No distortion of lower symmetry was looked for, except any that an order of spins or orbitals brings, so the crystal may be unstable against one.", "The values with spin–orbit coupling rest on a further run, with no atom moved. All the others leave it out.", "The hull is built from a list of measured and predicted phases of these elements, in the same method. Most of those were relaxed by a learned potential and then loosely by DFT, which in a few left the potential's cell as it was.", "In our tests the cohesive energies of 22 transition metals missed by 0.4 eV per atom on average, and a compound carries its elements' errors in proportion.", "The states at the Fermi level are averaged over about 0.1 eV.", "Our list of phases has no other structure of this formula, so none was compared."], "structure": {"cell": {"a": 3.206, "c": 6.424}, "sites": [["Hf", "1a", 0, 0, 0], ["Zr", "1a", 0, 0, 0.477], ["Mn", "1b", 0.5, 0.5, 0.2372], ["Rh", "1b", 0.5, 0.5, 0.7426]], "relaxed_in": "r²SCAN", "before_relaxation": {"source": "a calculated one from the Alexandria database", "space_group": "P4mm", "cell": {"a": 3.223, "c": 6.448}, "sites": [["Hf", "1a", 0, 0, 0], ["Zr", "1a", 0, 0, 0.478], ["Mn", "1b", 0.5, 0.5, 0.2377], ["Rh", "1b", 0.5, 0.5, 0.7453]]}}, "values": {"formation_energy_eV_per_atom": -0.488, "energy_above_hull_meV_per_atom": 50, "cohesive_energy_eV_per_atom": 5.67, "band_gap_eV": 0.0, "states_at_fermi_level_per_eV_per_atom": 0.21, "unenhanced_sommerfeld_coefficient_mJ_per_K2_per_mol_of_atoms": 0.5, "density_g_per_cm3": 10.75, "volume_Å3_per_atom": 16.51, "magnetic_order": "none", "formation_energy_with_spin_orbit_eV_per_atom": -0.492, "band_gap_with_spin_orbit_eV": 0.0, "states_at_fermi_level_with_spin_orbit_per_eV_per_atom": 0.21, "dimensions_of_bonding": 3, "is_polar": true, "nearest_neighbours_Å": {"Hf–Mn": 2.73, "Zr–Mn": 2.74, "Hf–Rh": 2.81}, "neighbours": {"Hf": "4 Mn at 2.73 Å, 4 Rh at 2.81 Å, 2 Zr at 3.06 and 3.36 Å and 4 Hf at 3.21 Å", "Zr": "4 Mn at 2.74 Å, 4 Rh at 2.84 Å, 2 Hf at 3.06 and 3.36 Å and 4 Zr at 3.21 Å", "Mn": "4 Hf at 2.73 Å, 4 Zr at 2.74 Å, 2 Rh at 3.18 and 3.25 Å and 4 Mn at 3.21 Å", "Rh": "4 Hf at 2.81 Å, 4 Zr at 2.84 Å, 2 Mn at 3.18 and 3.25 Å and 4 Rh at 3.21 Å"}, "lowest_mixture_of_other_formulas": [{"formula": "ZrMn2", "space_group": "P6_3/mmc", "share_of_atoms": 0.375, "formation_energy_eV_per_atom": -0.171, "structure_is_from": "the Materials Project"}, {"formula": "HfRh", "space_group": "Cmcm", "share_of_atoms": 0.333, "formation_energy_eV_per_atom": -0.946, "structure_is_by_analogy": true}, {"formula": "HfZrRh2", "space_group": "Cmcm", "share_of_atoms": 0.167, "formation_energy_eV_per_atom": -0.929, "structure_is_from": "OQMD"}, {"formula": "HfZr2", "space_group": "P6/mmm", "share_of_atoms": 0.125, "formation_energy_eV_per_atom": -0.03, "structure_is_from": "OQMD"}], "energy_above_that_mixture_meV_per_atom": 50}, "notes_on_the_results": {"notes": ["The formation energy is relative to hcp Hf, ω-Zr (lower in r²SCAN than its usual form), antiferromagnetic δ-Mn (lower in r²SCAN than its usual form) and fcc Rh.", "This is the lowest state found from 12 collinear starts. With the two compared states relaxed and with the full k-points, this state lies 78 meV per Mn below parallel spins.", "Its electrons could fill whole bands, but these overlap the next by at least 0.72 eV."]}, "run_times": {"relaxation_and_ground_state": ["The learned potential PET-OMat, first guess at the structure, which DFT may not use (4 atoms): 12 s on 4 vCPUs (AMD EPYC).", "r²SCAN single point, 14 runs: from 7 s (4 atoms, 486 k-points, light settings) to 59 s (8 atoms, 216 k-points, spin-polarised, light settings) on 4 vCPUs (AMD EPYC), summing to 6.2 min.", "r²SCAN single point (16 atoms, 128 k-points, spin-polarised, light settings): 24 s on 16 vCPUs (AMD EPYC).", "r²SCAN relaxation, 2 runs (4 atoms): 15 s (512 k-points, 5 steps) and 30 s (486 k-points, spin-polarised, 7 steps) on 4 vCPUs (AMD EPYC).", "r²SCAN relaxation, 2 runs (4 atoms): 19 s (3,150 k-points, 6 steps) and 31 s (3,072 k-points, spin-polarised, 5 steps) on 16 vCPUs (AMD EPYC).", "r²SCAN single point, 3 runs (4 atoms, spin-polarised, light settings): from 29 s (432 k-points) to 40 s (512 k-points) on 4 vCPUs (AMD EPYC), summing to 1.7 min.", "r²SCAN single point with band energies, 3 runs (4 atoms, 648 k-points): from 10 s (bands at 26 k-points) to 15 s (bands at 288 k-points) on 4 vCPUs (AMD EPYC), summing to 36 s.", "r²SCAN single point with band energies (4 atoms, 648 k-points, bands at 932 k-points): 12 s on 16 vCPUs (AMD EPYC).", "r²SCAN single point with density of states (4 atoms, 1,944 k-points): 19 s on 4 vCPUs (AMD EPYC).", "r²SCAN+SOC single point with density of states (4 atoms, 1,944 k-points): 25 s on 16 vCPUs (AMD EPYC).", "Together these used 69 vCPU-minutes."]}}